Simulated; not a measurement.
{"what": "The passage of one Zr atom through monolayer 1T-HfSe₂ with two Se vacancies, one in each face and as close as they can be.", "series": ["Metals through monolayer 1T-HfSe₂ with two Se vacancies, one in each face and as close as they can be (the metal changes)", "Zr through openings in monolayer 1T-HfSe₂ (the opening changes)", "Zr through sheets with two chalcogen vacancies, one in each face and as close as they can be (the sheet changes)"], "method": "Plane-wave PAW DFT in our DFT code, with a smooth cutoff about 450 eV, Gaussian smearing of 0.01 eV, a dipole correction and a search for lower electronic states at each minimum and top. Structures, and every value that names no other method, are from r²SCAN+rVV10 on Γ alone, at its own lattice constant. The values of HSE06+rVV10, rev-vdW-DF2, RPBE are single points at those structures, and not their own minima or saddles. HSE06's rVV10 has our DFT code's own fitted damping. RPBE has no dispersion. Each value under energies includes the change that r²SCAN+rVV10 gave on a Γ-centred 3×3 k-mesh. The periodic cell is neutral, with one guest, and the sheet free-standing, with no substrate, metal film or field. Energies are static, with no zero-point or thermal terms, and with collinear spin and no spin–orbit coupling.", "search": "The learned potential PET-MAD-S 1.6 proposed the structures: it dropped the atom on up to ten spots of each face (or of one, where they're alike) and put it at 16 random places in the sheet, all within 3.5 Å of the defect's middle, and relaxed 7 ways through, of which 1 had its minima relaxed in DFT. The minima and tops given here were then relaxed in r²SCAN+rVV10, with every atom free and the cell fixed, the tops by a climbing elastic band. The atom was also dropped into the widest channel in r²SCAN+rVV10 itself. The path is the lowest over all those hops, which may be joined through copies by symmetry. Hops that looked far lower than the highest weren't climbed. No path was tried on which the atom stays behind in place of one of the sheet's, so a lower route may exist. The landings and the path were chosen on the coarser k-mesh. In choosing the deepest minimum, one more within 0.15 eV of the lowest was also compared on the finer one.", "lab_check": "The barriers are unchecked, as we found no measured one for a metal's passage through a known opening. Against related measurements, mostly on supported sheets or bulk crystals, r²SCAN+rVV10 missed two of our marks. Taking a top under the free atom's energy plus 0.3 eV as passable, it gave 4 of 5 reported outcomes (3 of them inferred with DFT's help), but not the only one that was blocked, Au at bilayer silica. For K on graphene it gave a binding 46% (0.46 eV) stronger, and a height just over 7% lower, than those on graphite, against marks of 25% and 7%. It met our marks on 6 bond lengths in graphene's holes (1.2% off on average; 4 are EXAFS fits of N-doped carbon powders) and on adatoms' sites and magnetism (5 of 6 right, but not Co's site).", "known_errors": "The search can miss a lower path or minimum. A second one, with other random starts and twice the effort, moved 5 of 58 random cases' barriers by over 0.1 eV: one down by 0.4 eV (53%), and four up by 8 to 14%. Another learned potential led DFT to a barrier over 0.1 eV lower in 2 of 27 (by 4 to 5%), and to such a deeper minimum in 1 of 28 (by 7% of its binding). Cells about twice as large moved 10 barriers by 0.05 eV on average (1.5% of their mean, but 45% of the smallest), and their binding energies by up to 7%, though the cases that depend most on the k-mesh weren't among them. In 4 cases VASP, on the same structures, differed by up to 0.02 eV in the barrier (at most 8%) and up to 0.13 eV in the binding energy (29% of that one).", "definitions": "A minimum counts if the guest has pulled none of the sheet's atoms from its place and lies within 4.3 Å of the defect's axis, or else only where no other was found. A landing is the lowest such one that an atom dropped from that side relaxed into, which can lie within the sheet, or at which the proposed paths stopped at over 2.1 Å from the middle on that side, if the way from there has the same top. A barrier is the path's top over that landing, so it leaves out the energy to get away again afterwards. The binding energy is the free atom's and the empty sheet's, less that of the deepest minimum that counts, which needn't lie on the path. A height is over the sheet's middle plane, as that lies about the atom. The solid metal is hcp Zr.", "empty_sheet": {"cell": "Hf16Se30", "unstrained_lattice_constant_A": 3.755, "faces_are_alike": true, "widest_straight_channel_radius_to_the_nuclei_A": 2.28, "cell_moment_muB": {"r²SCAN+rVV10": 2.0, "HSE06+rVV10": 2.0, "rev-vdW-DF2": 2.0, "RPBE": 2.0}, "about_the_moments": "On the finer k-mesh r²SCAN+rVV10 gives the cell 1.78 μB, so these moments, and the splitting of any levels, come partly from the coarser one.", "highest_filled_and_lowest_empty_level_from_the_upper_vacuum_eV": {"r²SCAN+rVV10": [-4.89, -4.8], "HSE06+rVV10": [-4.94, -4.68]}, "about": "This is the lowest form that was found from starts near the plain cut. One whose atoms have hopped to other sites could be lower.", "largest_move_as_the_opening_relaxed_A": 0.4}, "free_atom_moment_muB": {"r²SCAN+rVV10": 4.0, "HSE06+rVV10": 4.0, "rev-vdW-DF2": 2.0, "RPBE": 2.0}, "outcome": "In r²SCAN+rVV10 the cell's moment is 0 μB at the upper landing and 2 at the top, so the barrier assumes that the spin changes freely on the way.", "energies": {"barrier_from_above_eV": {"r²SCAN+rVV10": 1.17, "HSE06+rVV10": 1.24, "rev-vdW-DF2": 1.13, "RPBE": 1.31}, "binding_energy_eV": {"r²SCAN+rVV10": 5.12, "HSE06+rVV10": 5.44, "rev-vdW-DF2": 5.35, "RPBE": 4.71}, "top_over_the_free_atom_eV": {"r²SCAN+rVV10": -3.91, "HSE06+rVV10": -4.15, "rev-vdW-DF2": -4.25, "RPBE": -3.39}, "top_over_the_deepest_minimum_eV": {"r²SCAN+rVV10": 1.22, "HSE06+rVV10": 1.29, "rev-vdW-DF2": 1.1, "RPBE": 1.32}, "deepest_minimum_over_the_solid_metal_eV": {"r²SCAN+rVV10": 0.83}, "top_over_the_solid_metal_eV": {"r²SCAN+rVV10": 2.05}, "deepest_minimum_over_an_adatom_on_the_perfect_sheet_eV": {"r²SCAN+rVV10": -0.65, "HSE06+rVV10": -0.69, "rev-vdW-DF2": -0.22, "RPBE": -0.33}, "top_over_an_adatom_on_the_perfect_sheet_eV": {"r²SCAN+rVV10": 0.57, "HSE06+rVV10": 0.61, "rev-vdW-DF2": 0.88, "RPBE": 0.99}}, "agreement": {"barrier_from_above": "The 4 functionals span 0.18 eV (15% of r²SCAN+rVV10's value), and agree on the sign.", "binding_energy": "The 4 functionals span 0.73 eV (14% of r²SCAN+rVV10's value), and agree on the sign.", "top_over_the_free_atom": "The 4 functionals span 0.86 eV (22% of r²SCAN+rVV10's value), and agree on the sign."}, "rates": {"about": "log₁₀ of the passages a second of an atom at the upper landing, by Arrhenius's law with an assumed, and not calculated, attempt frequency of 10¹³ per second. It leaves out getting away on the far side, and the atom's leaving by easier ways.", "at_100_C": {"r²SCAN+rVV10": -2.8, "HSE06+rVV10": -3.7, "rev-vdW-DF2": -2.3, "RPBE": -4.7, "spread_in_decades": 2.4}, "at_400_C": {"r²SCAN+rVV10": 4.2, "HSE06+rVV10": 3.7, "rev-vdW-DF2": 4.5, "RPBE": 3.2, "spread_in_decades": 1.3}}, "landing_from_above": {"height_A": 2.0, "nearest_neighbours_A": {"Se": [2.6, 2.6], "Hf": [2.95, 2.95, 3.45]}, "guest_hirshfeld_moment_muB": 0.62, "guest_bader_charge_e": 0.65, "largest_move_of_a_sheet_atom_A": 0.26, "cell_moment_muB": {"r²SCAN+rVV10": 0.0, "HSE06+rVV10": 0.0, "rev-vdW-DF2": 0.0, "RPBE": 0.0}, "about_the_moments": "On the finer k-mesh r²SCAN+rVV10 gives the cell 0.36 μB, so these moments, and the splitting of any levels, come partly from the coarser one.", "highest_filled_and_lowest_empty_level_from_the_upper_vacuum_eV": {"r²SCAN+rVV10": [-4.57, -4.41], "HSE06+rVV10": [-4.62, -4.31]}}, "deepest_minimum": {"height_A": 1.93, "nearest_neighbours_A": {"Se": [2.66, 2.66], "Hf": [2.87, 2.9, 3.52]}, "guest_hirshfeld_moment_muB": 1.02, "guest_bader_charge_e": 0.55, "largest_move_of_a_sheet_atom_A": 0.37, "cell_moment_muB": {"r²SCAN+rVV10": 2.0, "HSE06+rVV10": 2.0, "rev-vdW-DF2": 0.0, "RPBE": 0.0}, "about_the_moments": "On the finer k-mesh r²SCAN+rVV10 gives the cell 1.56 μB, so these moments, and the splitting of any levels, come partly from the coarser one.", "highest_filled_and_lowest_empty_level_from_the_upper_vacuum_eV": {"r²SCAN+rVV10": [-4.59, -4.49], "HSE06+rVV10": [-4.64, -4.37]}}, "top_of_the_path": {"height_A": 1.18, "nearest_neighbours_A": {"Se": [2.82, 2.82, 3.08], "Hf": [2.82, 3.02, 3.42]}, "guest_hirshfeld_moment_muB": 1.68, "guest_bader_charge_e": 0.83, "largest_move_of_a_sheet_atom_A": 0.66, "cell_moment_muB": {"r²SCAN+rVV10": 2.0, "HSE06+rVV10": 2.0, "rev-vdW-DF2": 0.0, "RPBE": 2.0}, "about_the_moments": "On the finer k-mesh r²SCAN+rVV10 gives the cell 2.44 μB, so these moments, and the splitting of any levels, come partly from the coarser one.", "highest_filled_and_lowest_empty_level_from_the_upper_vacuum_eV": {"r²SCAN+rVV10": [-4.73, -4.64], "HSE06+rVV10": [-4.8, -4.53]}, "energy_of_bending_the_sheet_alone_eV": 1.0}, "path": {"about": "From above to below, in r²SCAN+rVV10, without the finer mesh. Energies count from the landing from above, and the images' include the smearing's entropy.", "steps": [{"minimum_eV": 0.0, "height_A": 2.0, "nearest_neighbours_A": {"Se": [2.6, 2.6], "Hf": [2.95, 2.95, 3.45]}}, {"hop": "climbed", "top_eV": 0.03, "images_height_A": [2.0, 1.99, 1.98, 1.95, 1.93], "images_eV": [0.0, 0.0, 0.02, 0.03, 0.03], "images_cell_moment_muB": [0.0, 0.0, 0.0, 2.0, 2.0]}, {"minimum_eV": 0.03, "height_A": 1.93, "nearest_neighbours_A": {"Se": [2.66, 2.66], "Hf": [2.87, 2.9, 3.52]}}, {"hop": "climbed", "top_eV": 1.09, "images_height_A": [1.93, 1.72, 1.18, 0.72, 0.09], "images_eV": [0.03, 0.47, 1.09, 1.06, 0.78], "images_cell_moment_muB": [2.0, 2.0, 2.0, 2.0, 2.0]}, {"minimum_eV": 0.78, "height_A": 0.09, "nearest_neighbours_A": {"Hf": [2.84, 2.84, 3.33], "Se": [2.87, 2.87, 2.9, 2.9]}}, {"hop": "climbed", "top_eV": 1.09, "images_height_A": [0.09, -0.43, -1.19, -1.75, -1.93], "images_eV": [0.78, 0.93, 1.09, 0.38, 0.03], "images_cell_moment_muB": [2.0, 2.0, 2.0, 2.0, 2.0]}, {"minimum_eV": 0.03, "height_A": -1.93, "nearest_neighbours_A": {"Se": [2.66, 2.66], "Hf": [2.87, 2.9, 3.52]}}, {"hop": "a copy of another by symmetry", "top_eV": 0.03, "images_height_A": [-1.93, -1.95, -1.98, -1.99, -2.0], "images_eV": [0.03, 0.03, 0.02, 0.0, 0.0], "images_cell_moment_muB": [2.0, 2.0, 0.0, 0.0, 0.0]}, {"minimum_eV": 0.0, "height_A": -2.0, "nearest_neighbours_A": {"Se": [2.6, 2.6], "Hf": [2.95, 2.95, 3.45]}}], "crosses_this_far_from_the_axis_A": 0.2}, "structures": {"about": "Cartesian positions in Å, from r²SCAN+rVV10, of the guest and of 24 of the sheet's atoms about its way.", "cell": [[15.019, 0.0, 0.0], [-7.51, 13.007, 0.0], [0.0, 0.0, 17.0]], "empty": ["Hf -1.10 1.91 0.00", "Hf -2.87 4.96 0.00", "Se -0.92 3.84 1.60", "Se -2.86 2.72 -1.60", "Hf 1.10 -1.91 0.00", "Se 2.86 -2.72 1.60", "Se 0.92 -3.84 -1.60", "Hf 3.10 1.79 -0.24", "Se 4.64 0.57 1.47", "Se 2.68 -0.51 -1.49", "Hf 0.95 4.90 -0.06", "Se 2.81 3.73 1.47", "Se 0.90 2.58 -1.49", "Se -0.95 5.95 -1.60", "Hf 4.72 -1.63 -0.06", "Se 4.85 2.80 -1.69", "Se -4.85 -2.80 1.69", "Hf -4.72 1.63 0.06", "Se -2.68 0.51 1.49", "Se -4.64 -0.57 -1.47", "Hf -0.95 -4.90 0.06", "Hf -3.10 -1.79 0.24", "Se -0.90 -2.58 1.49", "Se -2.81 -3.73 -1.48"], "landing_from_above": ["Zr -0.33 -0.19 1.97", "Hf -0.97 1.74 -0.15", "Hf -2.86 4.89 0.00", "Se -0.88 3.70 1.52", "Se -2.90 2.71 -1.61", "Hf 1.02 -1.72 -0.15", "Se 2.76 -2.61 1.52", "Se 0.90 -3.87 -1.60", "Hf 2.94 1.70 -0.20", "Se 4.59 0.55 1.48", "Se 2.79 -0.54 -1.65", "Hf 0.94 4.90 -0.07", "Se 2.77 3.70 1.48", "Se 0.93 2.68 -1.65", "Se -0.96 5.95 -1.59", "Hf 4.71 -1.64 -0.07", "Se 4.76 2.75 -1.61", "Se -4.76 -2.75 1.73", "Hf -4.68 1.62 0.04", "Se -2.78 0.64 1.62", "Se -4.58 -0.59 -1.46", "Hf -0.94 -4.86 0.04", "Hf -2.95 -1.70 0.31", "Se -0.84 -2.72 1.62", "Se -2.80 -3.68 -1.46"], "deepest_minimum": ["Zr -0.22 -0.11 1.89", "Hf -0.94 1.73 -0.19", "Hf -2.85 4.88 -0.04", "Se -0.88 3.68 1.50", "Se -2.88 2.71 -1.64", "Hf 1.05 -1.67 -0.20", "Se 2.76 -2.62 1.49", "Se 0.89 -3.84 -1.63", "Hf 2.80 1.62 -0.10", "Se 4.58 0.52 1.52", "Se 2.84 -0.53 -1.68", "Hf 0.94 4.89 -0.07", "Se 2.74 3.71 1.53", "Se 0.95 2.73 -1.68", "Se -0.95 5.96 -1.60", "Hf 4.73 -1.63 -0.07", "Se 4.69 2.72 -1.55", "Se -4.75 -2.75 1.74", "Hf -4.70 1.64 0.03", "Se -2.77 0.63 1.64", "Se -4.56 -0.57 -1.44", "Hf -0.93 -4.90 0.03", "Hf -2.94 -1.69 0.32", "Se -0.82 -2.69 1.64", "Se -2.79 -3.66 -1.43"], "top_of_the_path": ["Zr 0.04 0.45 1.11", "Hf -1.51 2.28 -0.38", "Hf -2.97 4.96 -0.06", "Se -1.01 3.81 1.63", "Se -3.34 2.94 -1.95", "Hf 1.39 -1.91 -0.21", "Se 2.94 -2.75 1.56", "Se 0.96 -3.91 -1.68", "Hf 3.09 1.59 0.06", "Se 4.75 0.41 1.63", "Se 2.99 -0.52 -1.62", "Hf 0.95 4.85 0.12", "Se 2.80 3.67 1.67", "Se 0.89 2.30 -1.20", "Se -0.88 5.83 -1.56", "Hf 4.85 -1.70 -0.04", "Se 4.75 2.75 -1.47", "Se -4.74 -2.75 1.69", "Hf -4.83 1.68 -0.11", "Se -2.75 0.70 1.33", "Se -4.66 -0.56 -1.58", "Hf -0.91 -4.90 -0.02", "Hf -3.09 -1.68 0.16", "Se -0.74 -2.25 1.31", "Se -2.79 -3.70 -1.47"]}, "run_times": ["relaxation with r²SCAN+rVV10 in our DFT code (3 atoms): 8 s on 8 vCPUs (AMD EPYC).", "starting structures, relaxed by the learned potential PET-MAD-S 1.6 (46 atoms): 51 s on 4 vCPUs (AMD EPYC).", "r²SCAN+rVV10 relaxations in our DFT code, with searches for lower electronic states, 22 runs (46 to 47 atoms): 120 to 891 s each on 16 vCPUs (AMD EPYC, Intel Xeon 6975P-C).", "a search for resting places and paths, by the learned potential PET-MAD-S 1.6 (47 atoms): 537 s on 8 vCPUs (AMD EPYC).", "r²SCAN+rVV10 climbing elastic band in our DFT code, with a search for lower electronic states at its top, 3 runs (47 atoms): 649 to 2,432 s each on 16 vCPUs (AMD EPYC, Intel Xeon).", "single points in our DFT code, with searches for lower electronic states, by r²SCAN+rVV10, rev-vdW-DF2, RPBE, 5 runs (1 to 47 atoms): 116 to 1,715 s each on 16 vCPUs (AMD EPYC, Intel Xeon, Intel Xeon 6975P-C).", "HSE06+rVV10 single point in our DFT code, started from r²SCAN+rVV10's, with searches for lower electronic states, 3 runs (47 atoms): 32 to 61 s each on one H100.", "single points in our DFT code, with searches for lower electronic states, by r²SCAN+rVV10 (46 atoms): 219 s on 16 vCPUs (AMD EPYC).", "HSE06+rVV10 single point in our DFT code, started from r²SCAN+rVV10's, with searches for lower electronic states, 2 runs (1 to 46 atoms): 15 to 49 s each on one H200.", "r²SCAN+rVV10 single points of the free atom in our DFT code, from 2 starts of its spin, with searches for lower electronic states (1 atoms): 251 s on 8 vCPUs (Intel Xeon).", "rev-vdW-DF2 single points of the free atom in our DFT code, from 2 starts of its spin, with searches for lower electronic states (1 atoms): 97 s on 8 vCPUs (AMD EPYC).", "RPBE single points of the free atom in our DFT code, from 2 starts of its spin, with searches for lower electronic states (1 atoms): 145 s on 8 vCPUs (Intel Xeon).", "HSE06+rVV10 single points of the free atom in our DFT code, from 2 starts of its spin, with searches for lower electronic states (1 atoms): 185 s on 8 vCPUs (AMD EPYC).", "r²SCAN+rVV10 relaxation of the solid metal in our DFT code (2 atoms): 18 s on 8 vCPUs (Intel Xeon)."]}